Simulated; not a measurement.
{"formula": "Au3BiSb", "space_group": "P-1", "property": "orbital make-up of the electronic states", "method": {"name": "r²SCAN, with Löwdin's projections of the states", "program": "our DFT code", "known_error": "In our tests on 61 crystals, our DFT code and VASP agreed within 0.05 eV on a centre and 1 point on a share nine times in ten, but another choice of orbitals often changes a share by 10 to 60% of itself, and typically moves a centre by 0.1 eV, or by 0.3 for an early metal's d and 0.7 for a metal's p."}, "notes": ["Our DFT code projects the states on free atoms' orbitals, made orthogonal by Löwdin's method, and our own script averages over energy, so counts and shares are approximate.", "A shell's centre is the mean energy of the middle 80% of its filled states, over all its element's atoms, and its marks are the means around their 10% and 90% points. Its count includes its share of the bonds, so a formally empty shell has one too.", "Energies are from the Fermi level, and states are counted down to −12 eV, or −17 for Bi 6s, Bi 6p, Sb 5s and Sb 5p. A shell may have gaps between its marks, so its centre is a mean and needn't be a level. Weight in a distant band can pull a mark far out, and the centre too.", "Densities of states are of both spins, and are converged to about 5%, except beside narrow peaks and in dips. Those at the Fermi level are averaged over about 0.1 eV, so beside a steep edge they take in its tail.", "The rest of the states lies in shells that aren't named, such as most elements' outer s, or in no orbital, as between the atoms. Most metals' empty p shells aren't projected on, so their neighbours' counts and shares take in part of that weight.", "These states are calculated without spin–orbit coupling, which would split Au 5d, Bi 6p and Sb 5p."], "structure": {"cell": {"a": 5.927, "b": 6.325, "c": 7.325, "alpha": 76.96, "beta": 64.43, "gamma": 66.18}, "sites": [["Au", "2i", 0.289, 0.6287, 0.2088], ["Au", "2i", 0.2983, 0.2041, 0.099], ["Au", "2i", 0.4392, 0.8193, 0.6441], ["Bi", "2i", 0.2188, 0.4293, 0.7165], ["Sb", "1a", 0, 0, 0], ["Sb", "1b", 0, 0, 0.5]], "relaxed_in": "r²SCAN", "starting_structure": "a calculated one from the Alexandria database"}, "values": {"filled_shells": {"Au 5d": {"electrons_per_atom": 9.7, "centre_eV": -4.6, "lower_mark_eV": -6.0, "upper_mark_eV": -3.0}, "Bi 6s": {"electrons_per_atom": 1.9, "centre_eV": -11.16, "lower_mark_eV": -12.6, "upper_mark_eV": -4.1}, "Bi 6p": {"electrons_per_atom": 3.1, "centre_eV": -3.69, "lower_mark_eV": -6.9, "upper_mark_eV": -0.6}, "Sb 5s": {"electrons_per_atom": 1.9, "centre_eV": -9.19, "lower_mark_eV": -11.3, "upper_mark_eV": -2.5}, "Sb 5p": {"electrons_per_atom": 3.4, "centre_eV": -3.64, "lower_mark_eV": -6.9, "upper_mark_eV": -0.6}}, "states_at_the_fermi_level_per_eV_per_atom": 0.37, "mean_states_per_eV_per_atom_in_ranges_from_the_fermi_level": {"−1.5 to 0 eV": 0.4, "−0.3 to 0 eV": 0.38, "0 to 0.3 eV": 0.4, "0 to 1.5 eV": 0.43}, "shares_at_the_fermi_level_percent": {"Bi 6p": 28, "Sb 5p": 27, "Au 5d": 15, "Sb 5s": 2, "Bi 6s": 1, "the rest": 26}, "states_at_the_fermi_level_per_eV_per_atom_of_its_element": {"Au 5d": 0.095, "Bi 6s": 0.018, "Bi 6p": 0.53, "Sb 5s": 0.043, "Sb 5p": 0.5}}, "ground_state": {"method": "r²SCAN", "program": "our DFT code", "energy_above_hull_meV_per_atom": 99, "magnetic_order": "none"}, "notes_on_the_results": {"notes": ["Within 1.5 eV of the Fermi level the density of states, per eV and atom and averaged over about 0.1 eV, is highest (0.47) at +0.75 eV. Within 1.5 eV of the Fermi level it is lowest (0.35) at −0.50 eV."]}, "run_times": {"this_property": ["Our DFT code, r²SCAN single point with density of states (10 atoms, 252 k-points, 1,560-point k-mesh for the density of states): 2.7 min on 16 vCPUs (Intel Xeon)."]}}